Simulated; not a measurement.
{"formula": "NdCoGe2", "space_group": "Cmcm", "property": "plasma frequency and Fermi velocity", "method": {"name": "r²SCAN", "program": "Our DFT code and BoltzTraP2 26.3.1", "known_error": "In our tests on 28 metals, its plasma frequencies missed the measured ones by 13% in the median and were mostly too high, most of all in the magnets Fe and FeSn, at 1.7 and 2.6 times the measured."}, "notes": ["The sums over the Fermi surface are at 300 K, without spin–orbit coupling, averaged over magnetic domains. The plasma frequency is Drude's, unscreened. All electrons are taken to have one mean free path λ, which isn't calculated. Correlations that make electrons heavier are left out.", "These are the figures of the magnetic order that is given, and can change much with that order.", "The remaining notes are on the crystal's structure and ground state.", "Nd is calculated as trivalent, with its 4f electrons held in the core, so their moment and levels are left out. Its PAW file is pslibrary's, regenerated with an added f projector that was set by agreement with VASP."], "caution": "Some of these results are doubtful; see the notes after them.", "values": {"plasma_frequency_eV": 2.88, "rms_fermi_velocity_1e5_m_per_s": 3.94, "resistivity_times_mean_free_path_1e-16_ohm_m2": 25.6, "lowest_plasma_frequency_eV": 1.99, "highest_plasma_frequency_eV": 3.62, "resistivity_times_mean_free_path_along_best_axis_1e-16_ohm_m2": 17.7, "resistivity_times_mean_free_path_along_worst_axis_1e-16_ohm_m2": 48.4}, "structure": {"cell": {"a": 4.244, "b": 16.642, "c": 4.19}, "sites": [["Nd", "4c", 0, 0.1091, 0.25], ["Co", "4c", 0, 0.3178, 0.25], ["Ge", "4c", 0, 0.4548, 0.25], ["Ge", "4c", 0, 0.7499, 0.25]], "relaxed_in": "r²SCAN", "starting_structure": "a calculated one from the Materials Project"}, "ground_state": {"method": "r²SCAN", "program": "our DFT code", "energy_above_hull_meV_per_atom": 0, "magnetic_order_without_4f_moments": "antiferromagnetic"}, "notes_on_the_results": {"notes": ["The plasma frequency is 3.62 eV along c, 2.79 along a and 1.99 along b, with a root mean square of 2.88. On their own k-mesh, these sums have 0.38 states per eV and atom at the Fermi level.", "The resistivity times λ is 17.7 × 10⁻¹⁶ Ω m² along c, 25.0 along a and 48.4 along b, with a harmonic mean of 25.6.", "A check of the slopes at some points suggests that the interpolation makes the plasma frequency about 4% too low.", "The remaining notes are on the crystal's structure and ground state.", "Only some starts reach its moments, and DFT often gives such a metal moments that the real one lacks, so this one's may not be real."]}, "run_times": {"this_property": ["Our DFT code, r²SCAN single point with band energies, 29 runs (16 atoms, 288 k-points, spin-polarised): from 74 s (bands at 141 k-points) to 2.7 min (bands at 504 k-points) on 16 vCPUs (AMD EPYC), summing to 59 min.", "BoltzTraP2, band interpolation and Boltzmann transport, 4 runs (16 atoms): from 5 s (14 bands, 141 irreducible k-points) to 56 s (16 bands, 3,028 irreducible k-points) on 4 vCPUs (AMD EPYC), summing to 76 s.", "BoltzTraP2, band interpolation and Boltzmann transport (16 atoms, 16 bands, 8,162 irreducible k-points): 3.1 min on 32 vCPUs (AMD EPYC).", "Together these used 17 vCPU-hours."]}}